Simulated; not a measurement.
{"formula": "MoF4", "space_group": "P1", "property": "magnetic ordering temperature, exchange couplings and magnons", "method": {"name": "r²SCAN+U+rVV10 (U = 2.7 eV on Mo) fit to collinear orders' energies, with a classical Monte Carlo", "program": "The DFT code and UppASD 6.0.2", "known_error": "On oxides and fluorides with a U it was mostly too low, and came within a quarter of the measured ordering temperature for 7 of 9 in our first test but only 1 of 11 in a second, where it gave 0.1 to 2 times the measured one, and it was far too high for a ferromagnetic iodide."}, "notes": ["The couplings are from the energies of collinear orders, with the relaxed crystal held. 27 runs were made, in cells of up to 20 atoms. The k-meshes have 40 to 80 points.", "The magnons are from linear spin-wave theory without anisotropy.", "The Curie–Weiss temperature is much rougher than an ordering temperature, and can have the wrong sign where couplings compete.", "A coupling's neighbours are the number of such pairs that an atom of its first site has, on average.", "With the same couplings, quantum spins S would have mean-field and Curie–Weiss temperatures (S + 1)/S times as large as these classical ones.", "With a U the couplings and magnons may still be too strong. Classical spins order too low, which can hide that in the temperature.", "An element's sites are numbered as they come in the structure.", "The remaining notes are on the crystal's structure and ground state.", "r²SCAN+U+rVV10 can choose the wrong magnetic order, or give one to a crystal that really has none."], "caution": "Some of these results are doubtful; see the notes after them.", "structure": {"cell": {"a": 4.915, "b": 5.225, "c": 5.574, "alpha": 117.47, "beta": 102.42, "gamma": 90.01}, "sites": [["Mo", "1a", 0, 0, 0], ["Mo", "1a", 0.4451, 0.5024, 0.0048], ["F", "1a", 0.1661, 0.6352, 0.7659], ["F", "1a", 0.1656, 0.136, 0.7656], ["F", "1a", 0.2741, 0.3773, 0.2508], ["F", "1a", 0.287, 0.8777, 0.251], ["F", "1a", 0.6153, 0.3559, 0.7105], ["F", "1a", 0.6915, 0.8492, 0.6977], ["F", "1a", 0.7554, 0.3244, 0.1664], ["F", "1a", 0.7676, 0.8293, 0.1669]], "relaxed_in": "r²SCAN+U+rVV10 (U = 2.7 eV on Mo)", "starting_structure": "a calculated one from the Materials Project"}, "values": {"neel_temperature_K": 26, "mean_field_temperature_K": 52, "curie_weiss_temperature_K": -27, "model_keeps_the_order": true, "magnon_bandwidth_meV": 15, "fastest_magnon_speed_km_per_s": 4.5, "slowest_magnon_speed_km_per_s": 0.88, "mean_spins_with_what_they_induce_μB": {"Mo1": 2.0, "Mo2": 2.0}, "chief_couplings": [{"pair": "Mo1–Mo2", "distance_Å": 3.4, "neighbours": 2, "spins": "parallel", "J_meV": 1.77}, {"pair": "Mo1–Mo2", "distance_Å": 3.78, "neighbours": 1, "spins": "opposed", "J_meV": -4.97}, {"pair": "Mo1–Mo2", "distance_Å": 3.78, "neighbours": 1, "spins": "opposed", "J_meV": -4.94}, {"pair": "Mo1–Mo2", "distance_Å": 5.02, "neighbours": 1, "spins": "opposed", "J_meV": -0.14}, {"pair": "Mo2–Mo2", "distance_Å": 4.92, "neighbours": 2, "spins": "opposed", "J_meV": -0.22}, {"pair": "Mo1–Mo1", "distance_Å": 5.22, "neighbours": 2, "spins": "parallel", "J_meV": -0.24}]}, "ground_state": {"method": "r²SCAN+U+rVV10", "program": "dft", "energy_above_hull_meV_per_atom": 22, "magnetic_order": "antiferromagnetic"}, "notes_on_the_results": {"notes": ["They are fitted to E = −Σ J e·e over pairs of unit vectors, so a positive J favours parallel spins. There are 16 couplings, out to 6.2 Å, which take in those of longer bonds. Of the couplings, 9 are too small to tell from none, and taken as none. The fit misses the energies by 0.11 meV per spin, where those energies span 14 meV per spin. With only 7 of the couplings it misses by 0.17, so the others may be standing in for something else, and the results are rough.", "All of one atom's couplings add up to: Mo1 +13.1, Mo2 +14.0 meV. In such a sum each counts as positive where it favours this order. In the model, parallel spins lie 10 meV per spin above this order, with the structure held.", "In the model this order is stable against every small turn, so no spiral, canting or other order lies lower.", "In one direction its order has next to no stiffness, since its layers or chains are hardly coupled or since couplings cancel, and a lone layer or chain of such spins never quite orders. So the Monte Carlo's figure is only an estimate: the temperature at which the order spreads across the finite sample that was simulated, or across one of its layers. Whether and where the real crystal orders would depend on its anisotropy and on quantum fluctuations, which are left out.", "The remaining notes are on the crystal's structure and ground state.", "The crystal's relaxation moved far from the starting structure.", "The crystal's structure is within 0.1 Å of space group Cm.", "Another structure of this formula, one built by analogy with a form of CrF₄, in space group C2/c, lies 8 meV per atom below the crystal.", "A U works against bonds between atoms of Mo or W, and favours moments in their place. In this crystal, atoms of Mo or W have moments, and their polyhedra share edges or faces. Not all such neighbours really bond. But if these do, their moments, their couplings and the gap may be false, and a form with shorter bonds may be more stable.", "The gap in r²SCAN+U+rVV10 may be too narrow, but a U on Mo or W can also open a gap in a crystal that is really a metal."]}, "run_times": {"this_property": ["r²SCAN+U+rVV10 single point, 25 runs (20 atoms, spin-polarised): from 10 s (40 k-points) to 18 s (48 k-points) on 16 vCPUs (AMD EPYC), summing to 5.3 min.", "r²SCAN+U+rVV10 single point, 2 runs (10 atoms, 80 k-points, spin-polarised): 19 to 20 s each on 4 vCPUs (AMD EPYC).", "UppASD, classical Heisenberg Monte Carlo temperature scan with the model's ground state and spin waves (4 spins and 14 couplings per cell, supercells of some thousands of spins): 29 s on 16 vCPUs (Intel Xeon).", "Together these used 95 vCPU-minutes."]}}